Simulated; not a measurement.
{"formula": "CuAg2Zn", "space_group": "P4mm", "property": "optical response and colour of a metal", "method": {"name": "r²SCAN", "program": "dft", "known_error": "In our tests on 21 metals, its reflectance near 633 nm missed the measured one by 4 percentage points in the median, but by 19 to 28 in copper, TiN and AuAl₂, and in an earlier test by 38 in VN."}, "notes": ["The spectrum is that of independent particles, without local fields or spin–orbit coupling. The free electrons' damping isn't calculated, but taken as 0.1 eV. The transitions between bands are smeared by 0.1 eV, and their lifetimes, which would smooth peaks and dips, are left out.", "A reflectance is a flat surface's at normal incidence, and the colour is that of its mirror reflection in daylight. They and ε are means over polarisations. The film is free-standing and has that mean ε, and the sunlight is AM1.5G. The sphere is far smaller than the wavelength, and a value for a range is a mean over photon energy. The dip is the lowest clear local minimum from 390 to 750 nm, and its place is only rough.", "r²SCAN puts the filled d bands of Cu and Ag too high, so any transitions from them begin too low, in a true metal by some tenths of an eV.", "The lowest plasmon is taken as the first energy at which ε₁ rises through zero with an ε₂ under 2, or under 5 if that zero is sharp."], "values": {"unscreened_plasma_energy_of_free_electrons_eV": 8.73, "least_unscreened_plasma_energy_over_polarisations_eV": 8.23, "polarisation_of_plasmon_and_onset": "none, as they are those of the mean ε", "lowest_plasmon_eV": null, "interband_onset_eV": null, "reflectance_percent": {"450 nm": 72, "550 nm": 91, "633 nm": 93, "650 nm": 93}, "permittivity_at_633_nm": {"ε1": -20, "ε2": 3.9}, "dip_in_reflectance": {"wavelength_nm": 400, "reflectance_percent": 33}, "interband_ε2": {"0.5 eV": 19, "0.75 eV": 24, "1 eV": 24, "1.25 eV": 14, "1.5 eV": 9.2, "2 eV": 2.7, "3 eV": 3.2, "5 eV": 4.0}, "plasmonic_quality_−ε1/ε2_at_633_nm": 5.2, "colour_CIELAB": {"L*": 96, "a*": -5, "b*": 15, "C*": 15}, "sunlight_absorbed_by_an_opaque_piece_percent": 14, "daylight_through_a_10_nm_film_percent": 49, "width_of_hyperbolic_range_eV": 0.0, "absorption_of_a_small_sphere_in_water_um2_per_um3": {"400 to 700 nm": 35, "700 to 1350 nm": 1.1}, "mean_interband_ε2_from_800_to_2500_nm": 19}, "structure": {"cell": {"a": 2.912, "c": 7.027}, "sites": [["Cu", "1a", 0, 0, 0], ["Ag", "1a", 0, 0, 0.4602], ["Ag", "1b", 0.5, 0.5, 0.7525], ["Zn", "1b", 0.5, 0.5, 0.2027]], "relaxed_in": "r²SCAN", "starting_structure": "a calculated one from the Alexandria database"}, "ground_state": {"method": "r²SCAN", "program": "dft", "energy_above_hull_meV_per_atom": 53, "magnetic_order": "none"}, "notes_on_the_results": {"notes": ["The free electrons' plasma energy is 8.73 eV (9.0 across c and 8.2 along c). The mean ε₁ first rises through zero at 7.55 eV, but with an ε₂ of 2.3 that is too damped to count as a plasmon. With such a loss a zero counts only if its width is under a fifth of its energy, and this one's width is 6.51 eV. The mean ε has no plasmon up to 22 eV.", "Up to 8 eV, the mean ε₂ of the transitions between bands has a local peak of 7.3 at 3.6 eV. It is already over 1 at 0.3 eV, the lowest energy that is looked at, so no onset is given.", "At 633 nm, depending on the polarisation, it reflects 94% across c and 90% along c, a contrast of 5 points by the unrounded values.", "Between 0.5 and 5 eV, a small sphere of it in water absorbs with its most prominent peak at 2.85 eV, where its cross-section for each volume is 118 μm² per μm³ and ε is −3.7 + 2.6i. The sphere's plasmon needs ε₁ near −3.5 and a small ε₂.", "From 7.44 eV to 7.70 eV, ε₁ is negative for one polarisation and positive for another. But to count as hyperbolic it has to be larger in size than ε₂ in both, and no such range is 0.05 eV wide. Within that stretch it comes nearest at 7.61 eV, where ε is 0.10 + 2.4i across c and −0.09 + 2.1i along c.", "The remaining notes are on the crystal's structure and ground state.", "The crystal's relaxation began in space group Pmm2 with 4 atoms in the primitive cell, and ended within 0.03 Å of the higher symmetry of space group P4mm."]}, "run_times": {"this_property": ["r²SCAN single point with independent-particle optics (4 atoms, 968 k-points, 484-point k-mesh for the optics, 55 bands, k·p interpolation between the k-points): 56 s on 4 vCPUs (Intel Xeon)."]}}